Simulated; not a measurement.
{"formula": "EuMgH4", "space_group": "Cmc2_1", "property": "piezoelectric response", "method": {"name": "r²SCAN, from the Berry phases and stresses of strained cells, the Born charges and the vibrations at Γ, at 0 K, with those charges from Berry phases, and with the electronic permittivity in HSE06, in its magnetic order", "program": "dft", "known_error": "In our tests of r²SCAN on three crystals like wurtzite, d₃₃ was 2 to 20% from the measured one, and a soft crystal's coefficients, or those whose electrons' and atoms' parts largely cancel, can be much further off; none of those tests was on a magnet."}, "notes": ["The coefficients are the independent ones of one domain, in Voigt's notation, with x along a and y in the plane of a and b. e is for a held strain, and d for a free crystal. Both change sign in the inverted crystal.", "The remaining notes are on the crystal's structure and ground state.", "r²SCAN can make the volume of a compound of divalent Eu 5% too small.", "r²SCAN puts europium's filled 4f states too high, so the real gap may be much wider than r²SCAN's.", "r²SCAN can choose the wrong magnetic order, or give one to a crystal that really has none."], "caution": "The crystal's structure or ground state is in some doubt; see the notes after the results.", "structure": {"cell": {"a": 3.863, "b": 13.105, "c": 5.542}, "sites": [["Eu", "4a", 0, 0.1516, 0], ["Mg", "4a", 0, 0.4163, 0.0505], ["H", "4a", 0, 0.068, 0.5965], ["H", "4a", 0, 0.2971, 0.2522], ["H", "4a", 0, 0.3322, 0.7725], ["H", "4a", 0, 0.4555, 0.4028]], "relaxed_in": "r²SCAN", "starting_structure": "a calculated one from the Materials Project"}, "values": {"largest_longitudinal_e_C_per_m2": 0.62, "largest_longitudinal_d_pC_per_N": 20.1, "largest_shear_d_pC_per_N": 24.3, "size_of_hydrostatic_d_pC_per_N": 6.1, "largest_longitudinal_g_mV_m_per_N": 184, "largest_thickness_coupling_k2_percent": 6.5, "largest_shear_thickness_coupling_k2_percent": 10.0, "largest_clamped_film_e31f_C_per_m2": 0.85, "largest_harvesting_figure_GPa": 7.4, "e_C_per_m2": {"e15": -0.15, "e24": 0.15, "e31": 0.4, "e32": -0.13, "e33": -0.62}, "d_pC_per_N": {"d15": -2.9, "d24": 5.4, "d31": 12.1, "d32": 1.9, "d33": -20.1}, "elastic_constants_GPa": {"C11": 103, "C12": 16.8, "C13": 44.0, "C22": 68.5, "C23": 22.9, "C33": 59.4, "C44": 27.0, "C55": 49.7, "C66": 35.9}}, "ground_state": {"method": "r²SCAN", "program": "dft", "energy_above_hull_meV_per_atom": 0, "magnetic_order": "ferromagnetic"}, "notes_on_the_results": {"notes": ["Perturbation theory here doesn't take r²SCAN with spin, so the electronic permittivity, on which k² and g rest in part, is HSE06's. In our tests HSE06's electronic permittivity was 5% below the measured one in MnO, but 20 and 51% above it in two compounds of Eu. The H nuclei's zero-point motion is left out, and can change the response greatly where a hydrogen bond is short or a group of atoms turns easily.", "The longitudinal e is largest in size along c, at −0.62 C/m². Of that, −0.18 comes from the electrons with the atoms held, and −0.44 from the atoms' shifts, to which the vibration at 540 cm⁻¹ (90% H, by kinetic energy) gives −0.23.", "A plate's most nearly longitudinal thickness vibration has a coupling k² of up to 6.5%, with the plate's normal along c. Along it, the static permittivity with the cell held is 10.4, and the stiffness against stretching is 59 GPa. A shear thickness vibration's k² is up to 10.0%, with the normal along (x, y, z) = (0.57, 0.00, 0.82). Its motion is along (x, y, z) = (−0.67, 0.00, 0.74), with an e of 0.42 C/m² in size and a stiffness at zero field of 17.4 GPa. The static permittivity along that normal is 10.4.", "In a film that its substrate holds in the plane, the transverse coefficient e₃₁,f, which is the charge on its faces for a stretch in the plane, is up to 0.85 C/m² in size, with the film's normal along c. With that normal, e₃₁,f is +0.85 C/m² for a stretch along (x, y, z) = (1.00, 0.00, 0.00), against +0.11 for one across that. Of the +0.85, +0.18 comes from the electrons with the atoms held, and +0.67 from the atoms' shifts, to which the vibration at 540 cm⁻¹ (90% H, by kinetic energy) gives +0.38. The harvesting figure e₃₁,f²/ε is up to 7.4 GPa, with the normal along c, where the film's relative permittivity is 11.1.", "In size, the largest longitudinal d is 20.1 pC/N, along c. The largest voltage coefficient g of a plate with electrodes on its faces, which is d over the free crystal's permittivity, both along its normal, is 184 mV m/N, along c. The largest shear coefficient of any cut is 24.3 pC/N in size, with the field along (x, y, z) = (0.59, 0.00, 0.81), and the shear in a plane that contains the field. The hydrostatic coefficient, which is the polarisation that an equal pressure on all sides gives, is 6.1 pC/N in size. For a field along the polar axis, in whichever sense gives the larger result, the least of the three principal strain coefficients is −12.1 pC/N.", "For comparison, the crystal was relaxed again and calculated wholly in PBEsol, with a U of 8.8 eV on Eu. Its volume there is 0.6% smaller. Its gap on the k-mesh is then 1.39 eV. That gives a largest longitudinal e of 0.65 C/m² and d of 25.2 pC/N. That relaxation, and any run in PBEsol with phonons or Berry phases, count in this record's times, but not in its values.", "The remaining notes are on the crystal's structure and ground state.", "Learned potentials relaxed some other structures of this formula and put them higher, and DFT didn't calculate them, so one may still be lower."]}, "run_times": {"this_property": ["r²SCAN finite-difference Γ-point phonons with their ground state (12 atoms, 320 k-points, spin-polarised): 5.0 min on 16 vCPUs (AMD EPYC).", "r²SCAN single point with Berry-phase polarisation, 32 runs (12 atoms, spin-polarised): from 17 s to 50 s (both of those: 700 k-points) on 16 vCPUs (AMD EPYC), summing to 18 min.", "HSE06 single point (12 atoms, 60 k-points, spin-polarised): 30 s on 16 vCPUs (AMD EPYC).", "HSE06 DFPT permittivity and Born charges with their ground state (12 atoms, 60 k-points, further k-points of its own for the field's response, spin-polarised): 2.5 min on 32 vCPUs (AMD EPYC).", "PBEsol+U single point, 2 runs (12 atoms, spin-polarised): 11 s (72 k-points) and 27 s (320 k-points) on 4 vCPUs (AMD EPYC).", "PBEsol+U relaxation (12 atoms, 72 k-points, spin-polarised, 6 steps): 23 s on 4 vCPUs (AMD EPYC).", "PBEsol+U single point with band energies (12 atoms, 320 k-points, bands at 84 k-points, spin-polarised): 13 s on 16 vCPUs (AMD EPYC).", "PBEsol+U single point with band energies (12 atoms, 320 k-points, bands at 18 k-points, spin-polarised): 16 s on 4 vCPUs (AMD EPYC).", "PBEsol+U DFPT Γ-point phonons, permittivity and Born charges with their ground state (12 atoms, 135 k-points, further k-points of its own for the field's response, spin-polarised): 30 s on 16 vCPUs (AMD EPYC).", "PBEsol+U single point with Berry-phase polarisation, 7 runs (12 atoms, 245 k-points, spin-polarised): 20 to 30 s each on 4 vCPUs (AMD EPYC), summing to 3.1 min.", "Together these used 8.2 vCPU-hours."]}}